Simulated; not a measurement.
{"formula": "YScRu", "space_group": "P-62m", "property": "Mössbauer parameters", "of": {"nucleus": "99Ru"}, "method": {"name": "r²SCAN", "program": "dft", "known_error": "In our tests its isomer shifts missed 11 measured ones by 0.06 mm/s on average, of a range of 1.9."}, "notes": ["The parameters are for atoms at rest. Velocities are for the γ ray of 89.4 keV. The coupling is eQVzz, for the excited level's tabulated quadrupole moment Q of +231 mb (Stone, IAEA, INDC(NDS)-0833, 2021). A site's number counts its element's sites in the structure's order.", "The isomer shift is against Ru metal, from the density at the nucleus by a straight line that is fitted to the measured shifts of 11 sites. Four of those are complex ions, which we calculated in salts of our own choice. We haven't compared this nucleus's calculated couplings with measured ones."], "values": {"sites": {"Ru1": {"isomer_shift_mm_per_s": 0.29, "quadrupole_coupling_mm_per_s": 0.56, "Vzz_1e21_V_per_m2": 7.2, "asymmetry": 0, "Vzz_axis": "along c"}, "Ru2": {"isomer_shift_mm_per_s": 0.23, "quadrupole_coupling_mm_per_s": 0.1, "Vzz_1e21_V_per_m2": 1.35, "asymmetry": 0, "Vzz_axis": "along c"}}, "mean_isomer_shift_mm_per_s": 0.25}, "structure": {"cell": {"a": 7.342, "c": 4.139}, "sites": [["Y", "3f", 0.4167, 0, 0], ["Sc", "3g", 0.7503, 0, 0.5], ["Ru", "1a", 0, 0, 0], ["Ru", "2d", "1/3", "2/3", 0.5]], "relaxed_in": "r²SCAN", "starting_structure": "a calculated one from the Alexandria database"}, "ground_state": {"method": "r²SCAN", "program": "dft", "energy_above_hull_meV_per_atom": 44, "magnetic_order": "none"}, "notes_on_the_results": {"notes": ["By Löwdin's projections, Ru1's d orbitals hold 7.67 electrons, and dxy + dx²−y² − (dxz + dyz)/2 − dz² is +0.01, with z along the axis of Vzz; Ru2's d orbitals hold 7.70 electrons, and dxy + dx²−y² − (dxz + dyz)/2 − dz² is +0.01, with z along the axis of Vzz. These counts move charge from anions to cations, so they compare only between sites with like neighbours, and to about 0.03 electron. A positive imbalance makes Vzz more positive, but uneven p orbitals, which aren't counted, often outweigh it."]}, "run_times": {"this_property": ["r²SCAN single point with electric field gradients (9 atoms, 2,420 k-points): 19 s on 16 vCPUs (AMD EPYC).", "r²SCAN single point with electric field gradients (9 atoms, 1,215 k-points): 34 s on 4 vCPUs (AMD EPYC).", "r²SCAN single point (9 atoms, 588 k-points): 32 s on 4 vCPUs (AMD EPYC).", "Together these used 9.5 vCPU-minutes."]}}